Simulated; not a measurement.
{"formula": "Y4GeAs2", "space_group": "I-42d", "property": "relaxed structure and formation energy", "method": {"name": "r²SCAN", "program": "dft", "known_error": "On compounds other than oxides and halides in our tests, it missed measured formation enthalpies by 0.06 eV per atom and volumes by 1.6% on average. Its competing phases and elements may have used any of our builds. Put on one zero, their energies agreed within 0.13 meV per atom in nine of ten, but about one magnetic run in fifty ended in another state."}, "notes": ["A learned potential took the relaxation's first steps, and DFT finished it. No distortion of lower symmetry was looked for, except any that an order of spins or orbitals brings, so the crystal may be unstable against one.", "The hull is built from a list of measured and predicted phases of these elements, in the same method. Most of those were relaxed by a learned potential and then loosely by DFT, which in a few left the potential's cell as it was.", "In our tests the cohesive energies of 22 transition metals missed by 0.4 eV per atom on average, and a compound carries its elements' errors in proportion.", "The states at the Fermi level are averaged over about 0.1 eV.", "Our list of phases has no other structure of this formula, so none was compared."], "caution": "Some of these results are doubtful; see the notes after them.", "structure": {"cell": {"a": 8.774, "c": 8.754}, "sites": [["Y", "16e", 0.0644, 0.1839, 0.3085], ["Ge", "4a", 0, 0, 0], ["As", "8d", 0.3755, 0.25, 0.125]], "relaxed_in": "r²SCAN", "before_relaxation": {"source": "a calculated one from the Alexandria database", "space_group": "I-42d", "cell": {"a": 8.778, "c": 8.769}, "sites": [["Y", "16e", 0.0656, 0.1823, 0.3079], ["Ge", "4a", 0, 0, 0], ["As", "8d", 0.377, 0.25, 0.125]]}}, "values": {"formation_energy_eV_per_atom": -1.306, "energy_above_hull_meV_per_atom": 85, "cohesive_energy_eV_per_atom": 5.03, "band_gap_eV": 0.0, "states_at_fermi_level_per_eV_per_atom": 0.55, "unenhanced_sommerfeld_coefficient_mJ_per_K2_per_mol_of_atoms": 1.29, "density_g_per_cm3": 5.7, "volume_Å3_per_atom": 24.07, "magnetic_order": "ferromagnetic", "kind_of_order_is_decided_in_this_method": true, "net_moment_μB_per_formula_unit": 1.89, "dimensions_of_bonding": 3, "is_polar": false, "nearest_neighbours_Å": {"Y–As": 2.87, "Y–Ge": 2.88}, "neighbours": {"Y": "4 As at 2.87 to 3.22 Å, 2 Ge at 2.88 and 3.20 Å and 3 Y (2 at 3.42 and 1 at 3.46 Å)", "Ge": "8 Y (4 at 2.88 and 4 at 3.20 Å)", "As": "8 Y at 2.87 to 3.22 Å"}, "lowest_mixture_of_other_formulas": [{"formula": "YAs", "space_group": "Fm-3m", "share_of_atoms": 0.571, "formation_energy_eV_per_atom": -1.816, "structure_is_from": "the Materials Project"}, {"formula": "Y5Ge3", "space_group": "P6_3/mcm", "share_of_atoms": 0.381, "formation_energy_eV_per_atom": -0.927, "structure_is_from": "the Materials Project"}, {"formula": "Y", "share_of_atoms": 0.048}], "energy_above_that_mixture_meV_per_atom": 85}, "notes_on_the_results": {"notes": ["Through its 4 As, Y shares a face with 1 Y, edges with 5 Y, and corners with 15 Y (Y–As–Y 64 to 159°). That count leaves out Ge.", "The formation energy is relative to hcp Y (ferromagnetic in r²SCAN, unlike the real metal; the moments lower that metal by about 40 meV per Y atom), diamond Ge and black As (not its usual form).", "DFT often gives a metal weak moments that the real one lacks, so this one's may not be real."]}, "run_times": {"relaxation_and_ground_state": ["The learned potential PET-MAD, first guess at the structure, which DFT may not use (14 atoms): 17 s on 4 vCPUs (AMD EPYC).", "r²SCAN single point, 3 runs (14 atoms): from 27 s (3×3×3 k-mesh, spin-polarised) to 46 s (256 k-points) on 4 vCPUs (Intel Xeon), summing to 1.7 min.", "r²SCAN single point, 10 runs (spin-polarised): from 22 s to 2.6 min (both of those: 14 atoms, 192 k-points, light settings) on 16 vCPUs (Intel Xeon), summing to 13 min.", "r²SCAN relaxation, 2 runs (14 atoms, 5×5×5 k-mesh): 25 s (5 steps) and 30 s (spin-polarised, 4 steps) on 16 vCPUs (Intel Xeon).", "r²SCAN single point with band energies, 2 runs (14 atoms, 256 k-points, spin-polarised): 44 s (bands at 13 k-points) and 57 s (bands at 95 k-points) on 16 vCPUs (Intel Xeon).", "Together these used 4.3 vCPU-hours."]}}